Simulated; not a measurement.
{"property": "binding of a point defect to a dislocation", "host": "ZnO", "host_structure": "wurtzite", "dislocation": "threading screw (c-type) dislocation", "burgers_vector": "[0001], 5.21 Å long", "line": "[0001]", "form": "a bonding from a further search", "defect": "interstitial Li", "series": ["Interstitials at the threading screw (c-type) dislocation in ZnO, by defect", "Interstitial Li at the dislocations of ZnO, by dislocation"], "definition": "The defect's energy in the perfect crystal less that at its best place found at the core, each over the same cell without it, so that a positive value means attraction. The defect is defined by the atoms added and removed, and may take any shape. The main value has the Fermi level at the middle of each method's own gap, and on each side the charge that HSE06 makes stable there, among those found. The cores' own bands keep their filling.", "cell": "A periodic cell of 672 atoms, 10.4 Å long along the line, has two straight dislocations of opposite sign. Each lies 19 Å from the nearest other, and the cell was strained to cancel its mean stress, except along the line. One dislocation takes the defect.", "method": "Plane-wave PAW DFT in our DFT code, at 0 K, with no vibrations or spin–orbit coupling. Every run has a cutoff of 330 eV (the middle of its fade, and below the program's default for many elements) and Gaussian smearing of 0.01 eV. r²SCAN relaxed the structures, at its own lattice. The values in HSE06 and a dielectric-dependent r²SCAN hybrid (23.0% exact exchange, which is 1/ε∞ in r²SCAN) are single points on those. Each supercell's energy follows our DFT code's search for lower electronic states, magnetic ones included. The reference is a perfect supercell of 672 atoms with the same length along the line. Forces are under 0.02 eV/Å, at the k-point (¼, ¼, ¼). Charged cells have Kumagai and Oba's correction, with r²SCAN's static permittivity (a mean of 9.1), and the two cells are aligned by the potential at the atoms farthest from the cores. A charge counts only where our own test finds its carriers bound to the defect, and not spread through the cell or along a core. A carrier that only a hybrid's own relaxation would trap is missed.", "search": "At the core the learned potential PET-MAD made 96 relaxations, from unlike hollows and other places and from random leaps. At each charge of the main search another learned potential relaxed 76 starts. In 40 more in all, the interstitial had changed places with a near atom. DFT relaxed 9 structures: the lowest of those, and at other charges its own lowest. The perfect crystal was searched likewise, with 2 in DFT.", "known_errors": "This kind of calculation missed its small check against measurements. In Si, r²SCAN binds neutral O 44% and neutral B 90% more strongly than measured, and neutral Au 53% more weakly, though measurements average over sites. A weaker check of sites, mostly against images of nitride alloys, passed with 9 of 10: in eight cases in GaN, AlN and diamond (four from one experiment) r²SCAN puts the solute on the observed side of the core, as its size alone would, and in GaN it picks the dislocation that gathers more Al, but not the one that gathers more Mg. Binding energies in other hosts, and the charge levels, are unchecked. In 15 repeats, a cell with 1.8 times the atoms changed r²SCAN's binding by 0.025 eV (3%) on average, and by up to 0.08 eV (20%) for a charged dopant in GaAs. In 5, a longer line changed it by 0.016 eV (1%) on average. In 29 random cases, two searches from different seeds, one twice as wide and neither with exchanges of atoms, gave main values within 0.05 eV in 25. For a vacancy and an interstitial in SiC they differed by 0.6 and 0.7 eV (19 and 66%). In 6 cases the energy at some charge differed by over 0.1 eV, so the other charges and the levels are less sure. On 67 bindings in 14 semiconductors, r²SCAN in VASP differed by 0.024 eV (2%) on average, and at most by 0.18 eV (43%), for Cu in InP. That leaves out five in which VASP ended in another spin state, and those in which it gave no value. In 58 tests of r²SCAN, PBEsol and RPBE on small cells, these settings gave forces within 0.5% of those at 600 eV with the default cores.", "charge": {"at_the_core": 1, "in_the_perfect_crystal": 1}, "binding_energy_eV": {"r²SCAN": 1.34, "HSE06": 1.37, "dielectric-dependent r²SCAN hybrid": 1.48}, "agreement": "All find attraction. They span 0.14 eV, or 10% of their mean size.", "by_charge": {"+1": {"r²SCAN at the core": "3 O at 1.82–1.91 Å, 0.0 μB", "r²SCAN in the perfect crystal": "3 O at 1.92 Å, 0.0 μB", "binding_eV": {"r²SCAN": 1.34, "HSE06": 1.37}}, "0": {"r²SCAN at the core": "leaves electrons in a band", "r²SCAN in the perfect crystal": "leaves electrons in a band"}, "−1": {"r²SCAN at the core": "leaves electrons in a band", "r²SCAN in the perfect crystal": "not calculated"}}, "charge_levels": {"about": "Transitions between the charges that count, in eV above the perfect crystal's valence edge, so with no shallow, hydrogen-like ones. HSE06 has only the charges that r²SCAN makes stable, or nearly so, in or near its gap, at the core or in the crystal. The core's are given only within the window in which the clean core stays neutral, as judged by the clean array's bands and by opening or forming a bond to trap two carriers, with like trials of one. Here it's narrowed by a deeper trap, which separate runs found by relaxing a guest's charged form without the guest.", "r²SCAN": {"crystal's_gap": 1.26, "in_the_perfect_crystal": "none found", "window": [0.1, 1.17], "at_the_core": "none found", "binding_eV_with_the_Fermi_level_at_the_window's_ends": [1.34, 1.34]}, "HSE06": {"crystal's_gap": 2.54, "in_the_perfect_crystal": "none found", "window": [0.81, 2.42], "at_the_core": "none found", "binding_eV_with_the_Fermi_level_at_the_window's_ends": [1.37, 1.37]}}, "by_place": {"about": "r²SCAN's binding at each unlike place that it relaxed, with the charge +1 there and in the perfect crystal.", "columns": ["x from the core's middle (Å)", "y", "the clean site's volume (% over the crystal's)", "nearest atoms", "binding (eV)"], "rows": [[0.4, 0.4, 4.9, "3 O at 1.82–1.91 Å", 1.34], [-3.3, -0.8, 2.2, "3 O at 1.86–2.08 Å", 1.26], [-0.4, -0.5, 4.9, "3 O at 1.82–1.95 Å", 1.26], [-2.1, 2.2, 1.4, "3 O at 1.81–1.87 Å", 1.22], [0.2, 0.2, 4.9, "3 O at 1.78–1.81 Å", 1.18]]}, "structures_in_r²SCAN": {"about": "Of the main states. Atoms are given in Å from the guest, with z along the line, and at the core y normal to {1-100}. The crystal's nearest neighbours are 1.97 Å apart. An interstitial's clean site is the six nearest atoms of the clean cell. A Löwdin charge depends on its basis, and suits only a comparison of the two places.", "clean_core": {"period_ang": 10.42, "in_10.42_ang_of_line": {"rings_of_3_4_5_or_7_atoms": {"4": 4}, "atoms_without_their_four_usual_neighbours": {"O bonded to 3 Zn": 2, "Zn bonded to 3 O": 2}}, "shortest_and_longest_bonds_ang": {"Zn–O": [1.87, 2.15]}, "least_and_greatest_bond_angle_deg": [79, 162]}, "at_the_core": {"ang_from_the_core's_middle": 0.6, "clean_site's_Voronoi_volume_percent_over_the_crystal's": 4.9, "electron's_potential_energy_at_the_clean_site_over_the_far_atoms'_eV": -0.14, "nearest_atoms": "3 O at 1.82–1.91 Å", "host_atoms_that_moved_over_0.3_bonds": 3, "Lowdin_charge_e": 0.67, "moment_added_to_the_cell_muB": 0.0, "charge_correction_eV": 0.05, "atoms": ["Li 0.00 0.00 0.00", "O 0.07 0.31 -1.79", "O -0.31 -1.79 -0.26", "O 1.03 1.37 0.83", "Zn 1.52 1.49 -1.16", "Zn -0.37 -1.50 -2.32", "Zn 1.47 -2.53 0.17", "Zn -2.28 1.73 0.69", "Zn -0.44 -2.12 2.01", "Zn 2.73 0.47 1.18", "O 2.89 -1.24 0.07", "Zn -2.16 -2.38 -0.56"]}, "in_the_perfect_crystal": {"nearest_atoms": "3 O at 1.92 Å", "host_atoms_that_moved_over_0.3_bonds": 0, "Lowdin_charge_e": 0.67, "moment_added_to_the_cell_muB": 0.0, "charge_correction_eV": 0.05, "atoms": ["Li 0.00 0.00 0.00", "O 1.54 0.89 0.72", "O 0.00 -1.77 0.72", "O -1.54 0.89 0.72", "Zn 1.74 1.01 -1.31", "Zn 0.00 -2.01 -1.31", "Zn -1.74 1.01 -1.31", "Zn 0.00 1.98 1.48", "Zn 1.71 -0.99 1.49", "Zn -1.71 -0.99 1.48", "O 1.58 -0.91 -1.79", "O 0.00 1.83 -1.79", "O -1.58 -0.91 -1.79"]}}, "run_times": ["r²SCAN relaxation of the host alone in the dipole's cell, with a search for lower electronic states, in our DFT code (672 atoms): 1,068 s on 32 vCPUs (AMD EPYC).", "a search of a defect's sites and shapes, with the learned potential PET-MAD, 2 runs (672 atoms): 399 to 769 s each on 16 vCPUs (AMD EPYC).", "r²SCAN relaxation of the defect in the dipole's cell, with a search for lower electronic states, in our DFT code, 9 runs (673 atoms): 39 to 78 s each on one H100.", "relaxations with a learned potential, and not DFT, 10 runs (673 atoms): 5 to 49 s each on one shared H100.", "r²SCAN relaxation of the host after the guest has left, in the dipole's cell, with a search for lower electronic states, in our DFT code, 2 runs (672 atoms): 42 to 47 s each on one H100.", "HSE06 single point of the defect in the dipole's cell, with a search for lower electronic states, in our DFT code (673 atoms): 87 s on one H100.", "HSE06 single point of the host alone in the dipole's cell, with a search for lower electronic states, in our DFT code (672 atoms): 81 s on one H200.", "r²SCAN relaxation of carriers that the clean core traps, in the dipole's cell, with a search for lower electronic states, in our DFT code, 2 runs (672 atoms): 901 to 4,729 s each on 32 vCPUs (AMD EPYC).", "r²SCAN relaxation of carriers that the clean core traps, in the dipole's cell, with a search for lower electronic states, in our DFT code, 7 runs (672 atoms): 38 to 135 s each on one H100.", "HSE06 single point of carriers that the clean core traps, in the dipole's cell, with a search for lower electronic states, in our DFT code (672 atoms): 85 s on one H100.", "dielectric-dependent r²SCAN hybrid single point of the defect in the dipole's cell, with a search for lower electronic states, in our DFT code (673 atoms): 112 s on one H100.", "dielectric-dependent r²SCAN hybrid single point of the host alone in the dipole's cell, with a search for lower electronic states, in our DFT code (672 atoms): 113 s on one H100.", "r²SCAN relaxation of the host alone in the perfect supercell, with a search for lower electronic states, in our DFT code (672 atoms): 620 s on 32 vCPUs (AMD EPYC).", "r²SCAN relaxation of the defect in the perfect supercell, with a search for lower electronic states, in our DFT code, 2 runs (673 atoms): 38 to 43 s each on one H100.", "HSE06 single point of the defect in the perfect supercell, with a search for lower electronic states, in our DFT code (673 atoms): 85 s on one H100.", "HSE06 single point of the host alone in the perfect supercell, with a search for lower electronic states, in our DFT code (672 atoms): 86 s on one H200.", "dielectric-dependent r²SCAN hybrid single point of the defect in the perfect supercell, with a search for lower electronic states, in our DFT code (673 atoms): 108 s on one H100.", "dielectric-dependent r²SCAN hybrid single point of the host alone in the perfect supercell, with a search for lower electronic states, in our DFT code (672 atoms): 106 s on one H200."]}